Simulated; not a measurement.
{"series": "on hydroxylated β-Ga₂O₃(010), with 5.8 terminal OH and 5.8 bridging OH per nm²: MCl₃ binds at O–H and loses Cl as HCl", "what_changes": "the central atom M", "about": "These values are gathered from the members' own records, and the series may have further members that aren't given here. A pair of members is compared in the methods that have both. The methods disagree on it if two put it in opposite orders, each by more than any stated margin, and it's otherwise too close to tell if one is within that margin. Signs are counted likewise. A percentage is null where the mean size is within the margin. Agreement between methods doesn't show that they're right.", "quantities": [{"quantity": "the largest rise on the whole way from the reactants to the products, any desorption included, in eV", "methods_and_checks": ["Plane-wave PAW DFT on slabs in the DFT code, with no zero-point terms. A learned potential proposed the structures, r²SCAN+rVV10 converged them, and any other method is a single point on those. This sort of step missed our check against measurements. Against 4 measured apparent activation energies, of silanes with silica's OH and of water with Al–CH₃, with zero-point terms added, r²SCAN+rVV10 was off by 0.27 eV on average (31% of their mean size), and too low in 2. On the same structures the error was 0.26 eV (30%) in HSE06-D3(BJ), 0.28 eV (33%) in rev-vdW-DF2, 0.48 eV (56%) in RPBE. Of 5 differences over 0.3 eV between those cases, r²SCAN+rVV10 had the right sign in 3, and was off by 0.45 eV (55%) on average. One reference was measured in supercritical CO₂, and one is our slope through two measured rates. No barrier of a metal precursor, or on a nitride, was checked. As a rough test of energies, one molecule's ligand exchanges in r²SCAN+rVV10 released this share of a whole cycle's measured heat, which includes the film's condensation: 72% for Al₂O₃. RPBE has no dispersion term, so can put a state that dispersion binds, as it does a large adsorbed molecule, far too high. The methods' agreement is therefore also counted without it."], "members": [{"member": "Al (monomer)", "note": "Its own record lists a doubt. A deeper minimum, in which a bond had already parted, isn't counted. Its largest rise ends at a product far above its lowest. Its barrier is out of a deeper well, in which a ligand has passed to the surface.", "r²SCAN+rVV10": 1.59, "HSE06-D3(BJ)": 1.55, "rev-vdW-DF2": 1.37, "RPBE": 0.67, "ωB97M-V": 1.53}, {"member": "In (monomer)", "note": "No saddle was found. Its own record lists a doubt. Its largest rise ends at a product far above its lowest.", "r²SCAN+rVV10": 2.81, "HSE06-D3(BJ)": 2.68, "rev-vdW-DF2": 2.39, "RPBE": 1.35, "ωB97M-V": 2.73}], "agreement": {"margin": 0.03, "all methods but RPBE": {"on_each_member's_sign": {"agree": 2, "disagree": 0}, "on_each_pair's_order": {"agree": 1, "disagree": 0}}, "all methods": {"on_each_member's_sign": {"agree": 2, "disagree": 0}, "on_each_pair's_order": {"agree": 1, "disagree": 0}}, "HSE06-D3(BJ) against r²SCAN+rVV10": {"on_each_member's_sign": {"agree": 2, "disagree": 0}, "on_each_pair's_order": {"agree": 1, "disagree": 0}, "mean_difference": -0.085, "mean_absolute_difference_as_percent_of_the_mean_size": 3.9, "mean_absolute_difference_in_changes_between_members_as_percent_of_their_mean_size": 7.4}, "rev-vdW-DF2 against r²SCAN+rVV10": {"on_each_member's_sign": {"agree": 2, "disagree": 0}, "on_each_pair's_order": {"agree": 1, "disagree": 0}, "mean_difference": -0.32, "mean_absolute_difference_as_percent_of_the_mean_size": 14.5, "mean_absolute_difference_in_changes_between_members_as_percent_of_their_mean_size": 16.4}, "ωB97M-V against r²SCAN+rVV10": {"on_each_member's_sign": {"agree": 2, "disagree": 0}, "on_each_pair's_order": {"agree": 1, "disagree": 0}, "mean_difference": -0.07, "mean_absolute_difference_as_percent_of_the_mean_size": 3.2, "mean_absolute_difference_in_changes_between_members_as_percent_of_their_mean_size": 1.6}, "RPBE against r²SCAN+rVV10": {"on_each_member's_sign": {"agree": 2, "disagree": 0}, "on_each_pair's_order": {"agree": 1, "disagree": 0}, "mean_difference": -1.19, "mean_absolute_difference_as_percent_of_the_mean_size": 54.1, "mean_absolute_difference_in_changes_between_members_as_percent_of_their_mean_size": 44.3}}}, {"quantity": "the adsorption energy, in eV", "methods_and_checks": ["Plane-wave PAW DFT on slabs in the DFT code, with no zero-point terms. A learned potential proposed the structures, r²SCAN+rVV10 converged them, and any other method is a single point on those. This sort of step missed our check against measurements. Against 4 measured apparent activation energies, of silanes with silica's OH and of water with Al–CH₃, with zero-point terms added, r²SCAN+rVV10 was off by 0.27 eV on average (31% of their mean size), and too low in 2. On the same structures the error was 0.26 eV (30%) in HSE06-D3(BJ), 0.28 eV (33%) in rev-vdW-DF2, 0.48 eV (56%) in RPBE. Of 5 differences over 0.3 eV between those cases, r²SCAN+rVV10 had the right sign in 3, and was off by 0.45 eV (55%) on average. One reference was measured in supercritical CO₂, and one is our slope through two measured rates. No barrier of a metal precursor, or on a nitride, was checked. As a rough test of energies, one molecule's ligand exchanges in r²SCAN+rVV10 released this share of a whole cycle's measured heat, which includes the film's condensation: 72% for Al₂O₃. RPBE has no dispersion term, so can put a state that dispersion binds, as it does a large adsorbed molecule, far too high. The methods' agreement is therefore also counted without it."], "members": [{"member": "Al (monomer)", "note": "Its own record lists a doubt. A deeper minimum, in which a bond had already parted, isn't counted. Its largest rise ends at a product far above its lowest. Its barrier is out of a deeper well, in which a ligand has passed to the surface.", "r²SCAN+rVV10": -2.66, "HSE06-D3(BJ)": -2.63, "rev-vdW-DF2": -2.28, "RPBE": -0.52, "ωB97M-V": -2.6}, {"member": "In (monomer)", "note": "Its own record lists a doubt. Its largest rise ends at a product far above its lowest.", "r²SCAN+rVV10": -2.73, "HSE06-D3(BJ)": -2.6, "rev-vdW-DF2": -2.17, "RPBE": -0.62, "ωB97M-V": -2.65}], "agreement": {"margin": 0.03, "all methods but RPBE": {"on_each_member's_sign": {"agree": 2, "disagree": 0}, "on_each_pair's_order": {"agree": 0, "disagree": 1}}, "all methods": {"on_each_member's_sign": {"agree": 2, "disagree": 0}, "on_each_pair's_order": {"agree": 0, "disagree": 1}}, "HSE06-D3(BJ) against r²SCAN+rVV10": {"on_each_member's_sign": {"agree": 2, "disagree": 0}, "on_each_pair's_order": {"agree": 0, "disagree": 0, "too_close_to_tell": 1}, "mean_difference": 0.08, "mean_absolute_difference_as_percent_of_the_mean_size": 3.0, "mean_absolute_difference_in_changes_between_members_as_percent_of_their_mean_size": 142.9}, "rev-vdW-DF2 against r²SCAN+rVV10": {"on_each_member's_sign": {"agree": 2, "disagree": 0}, "on_each_pair's_order": {"agree": 0, "disagree": 1}, "mean_difference": 0.47, "mean_absolute_difference_as_percent_of_the_mean_size": 17.4, "mean_absolute_difference_in_changes_between_members_as_percent_of_their_mean_size": 257.1}, "ωB97M-V against r²SCAN+rVV10": {"on_each_member's_sign": {"agree": 2, "disagree": 0}, "on_each_pair's_order": {"agree": 1, "disagree": 0}, "mean_difference": 0.07, "mean_absolute_difference_as_percent_of_the_mean_size": 2.6, "mean_absolute_difference_in_changes_between_members_as_percent_of_their_mean_size": 28.6}, "RPBE against r²SCAN+rVV10": {"on_each_member's_sign": {"agree": 2, "disagree": 0}, "on_each_pair's_order": {"agree": 1, "disagree": 0}, "mean_difference": 2.12, "mean_absolute_difference_as_percent_of_the_mean_size": 78.8, "mean_absolute_difference_in_changes_between_members_as_percent_of_their_mean_size": 42.9}}}, {"quantity": "the reaction energy, in eV", "methods_and_checks": ["Plane-wave PAW DFT on slabs in the DFT code, with no zero-point terms. A learned potential proposed the structures, r²SCAN+rVV10 converged them, and any other method is a single point on those. This sort of step missed our check against measurements. Against 4 measured apparent activation energies, of silanes with silica's OH and of water with Al–CH₃, with zero-point terms added, r²SCAN+rVV10 was off by 0.27 eV on average (31% of their mean size), and too low in 2. On the same structures the error was 0.26 eV (30%) in HSE06-D3(BJ), 0.28 eV (33%) in rev-vdW-DF2, 0.48 eV (56%) in RPBE. Of 5 differences over 0.3 eV between those cases, r²SCAN+rVV10 had the right sign in 3, and was off by 0.45 eV (55%) on average. One reference was measured in supercritical CO₂, and one is our slope through two measured rates. No barrier of a metal precursor, or on a nitride, was checked. As a rough test of energies, one molecule's ligand exchanges in r²SCAN+rVV10 released this share of a whole cycle's measured heat, which includes the film's condensation: 72% for Al₂O₃. RPBE has no dispersion term, so can put a state that dispersion binds, as it does a large adsorbed molecule, far too high. The methods' agreement is therefore also counted without it."], "members": [{"member": "Al (monomer)", "note": "Its own record lists a doubt. A deeper minimum, in which a bond had already parted, isn't counted. Its largest rise ends at a product far above its lowest. Its barrier is out of a deeper well, in which a ligand has passed to the surface.", "r²SCAN+rVV10": -2.47, "HSE06-D3(BJ)": -2.54, "rev-vdW-DF2": -2.19, "RPBE": -1.42, "ωB97M-V": -2.49}, {"member": "In (monomer)", "note": "Its own record lists a doubt. Its largest rise ends at a product far above its lowest.", "r²SCAN+rVV10": -1.61, "HSE06-D3(BJ)": -1.56, "rev-vdW-DF2": -1.2, "RPBE": -0.43, "ωB97M-V": -1.59}], "agreement": {"margin": 0.03, "all methods but RPBE": {"on_each_member's_sign": {"agree": 2, "disagree": 0}, "on_each_pair's_order": {"agree": 1, "disagree": 0}}, "all methods": {"on_each_member's_sign": {"agree": 2, "disagree": 0}, "on_each_pair's_order": {"agree": 1, "disagree": 0}}, "HSE06-D3(BJ) against r²SCAN+rVV10": {"on_each_member's_sign": {"agree": 2, "disagree": 0}, "on_each_pair's_order": {"agree": 1, "disagree": 0}, "mean_difference": -0.01, "mean_absolute_difference_as_percent_of_the_mean_size": 2.9, "mean_absolute_difference_in_changes_between_members_as_percent_of_their_mean_size": 14.0}, "rev-vdW-DF2 against r²SCAN+rVV10": {"on_each_member's_sign": {"agree": 2, "disagree": 0}, "on_each_pair's_order": {"agree": 1, "disagree": 0}, "mean_difference": 0.345, "mean_absolute_difference_as_percent_of_the_mean_size": 16.9, "mean_absolute_difference_in_changes_between_members_as_percent_of_their_mean_size": 15.1}, "ωB97M-V against r²SCAN+rVV10": {"on_each_member's_sign": {"agree": 2, "disagree": 0}, "on_each_pair's_order": {"agree": 1, "disagree": 0}, "mean_difference": 0.0, "mean_absolute_difference_as_percent_of_the_mean_size": 1.0, "mean_absolute_difference_in_changes_between_members_as_percent_of_their_mean_size": 4.7}, "RPBE against r²SCAN+rVV10": {"on_each_member's_sign": {"agree": 2, "disagree": 0}, "on_each_pair's_order": {"agree": 1, "disagree": 0}, "mean_difference": 1.12, "mean_absolute_difference_as_percent_of_the_mean_size": 54.7, "mean_absolute_difference_in_changes_between_members_as_percent_of_their_mean_size": 15.1}}}]}